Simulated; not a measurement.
{"formula": "HfOs", "space_group": "Pm-3m", "property": "Seebeck coefficient against doping and temperature", "of": {"carriers": "holes"}, "method": {"name": "Boltzmann equation at a constant relaxation time, on HSE06's bands with spin–orbit coupling, as our own script fitted them to its levels and r²SCAN's", "program": "The DFT code and BoltzTraP2 26.3.1", "known_error": "In our tests on five undoped semimetals at 300 K, it had the wrong sign in two, and missed the measured coefficients by 8 to 79 μV/K, while it gave another, Fe₂VAl, a false gap of about 1 eV. In later tests with the DFT code on ScAs and WSi₂, whose bands overlap by over 1 eV, it had the right signs, and missed their small coefficients by up to 7 μV/K. Our only test on a doped crystal whose bands overlap by over 0.1 eV in r²SCAN was Cu₃SbSe₄, which is really a semiconductor, and there it missed measured coefficients by up to 370 μV/K."}, "notes": ["Each mass is that of one parabolic band with as many holes and the same conductivity or Seebeck coefficient. Those are of the holes alone, and count the undoped crystal's own among them.", "While one sign of carrier conducts, the coefficient depends on how the relaxation time changes with energy, and not on its length. The second set of values has scattering in proportion to the density of states, which in doped crystals missed measurements by more, nearly always falling short, and sometimes had the wrong sign. Among undoped semimetals it had the measured sign in CoSi, NbP, NbAs, TaAs and ScAs, but on r²SCAN's bands not in Fe₂VAl.", "Doping only moves the Fermi level in the static crystal's bands, which is crude at 10²¹ per cm³. Phonon drag and polarons are left out, and whether the crystal can be so doped or so heated isn't calculated."], "caution": "Some of these results are doubtful; see the notes after them.", "structure": {"cell": {"a": 3.244}, "sites": [["Hf", "1a", 0, 0, 0], ["Os", "1b", 0.5, 0.5, 0.5]], "relaxed_in": "r²SCAN", "starting_structure": "a measured one from the Crystallography Open Database"}, "values": {"net_doping_per_cm3": [1e+18, 1e+19, 1e+20, 1e+21], "seebeck_coefficient_microvolt_per_K": {"300 K": [6, 7, 6, 8], "600 K": [12, 12, 12, 15], "900 K": [18, 18, 18, 23]}, "seebeck_coefficient_with_scattering_by_density_of_states_microvolt_per_K": {"300 K": [3, 3, 3, 4], "600 K": [6, 6, 7, 8], "900 K": [9, 9, 9, 12]}, "conductivity_over_relaxation_time_1e18_per_ohm_m_s": {"300 K": [190, 190, 200, 230], "600 K": [200, 200, 200, 230], "900 K": [200, 200, 200, 230]}, "undoped_seebeck_coefficient_microvolt_per_K": {"300 K": 6, "600 K": 12, "900 K": 18}, "undoped_seebeck_coefficient_with_scattering_by_density_of_states_microvolt_per_K": {"300 K": 3, "600 K": 6, "900 K": 9}, "undoped_conductivity_over_relaxation_time_1e18_per_ohm_m_s": {"300 K": 190, "600 K": 200, "900 K": 200}, "undoped_carriers_of_each_sign_per_cm3": {"300 K": 8.1e+20, "600 K": 8.2e+20, "900 K": 8.5e+20}, "fermi_level_below_the_valence_band_top_eV": {"300 K": [0.5, 0.5, 0.52, 0.68], "600 K": [0.5, 0.5, 0.51, 0.67], "900 K": [0.49, 0.5, 0.51, 0.67]}, "conductivity_mass_in_electron_masses": {"300 K": [0.19, 0.19, 0.19, 0.22], "600 K": [0.2, 0.2, 0.2, 0.22], "900 K": [0.2, 0.2, 0.2, 0.22]}, "seebeck_mass_in_electron_masses": {"300 K": [0.64, 0.64, 0.64, 0.68], "600 K": [0.63, 0.63, 0.63, 0.67], "900 K": [0.64, 0.64, 0.64, 0.68]}, "highest_power_factor_over_relaxation_time_1e10_W_per_m_K2_s": {"300 K": 1.5, "600 K": 5.4, "900 K": 12}, "doping_at_that_power_factor_per_cm3": {"300 K": 1e+21, "600 K": 1e+21, "900 K": 1e+21}, "seebeck_coefficient_at_that_power_factor_microvolt_per_K": {"300 K": 8, "600 K": 15, "900 K": 23}, "overlap_of_these_bands_eV": 1.1}, "ground_state": {"method": "r²SCAN", "program": "dft", "energy_above_hull_meV_per_atom": 0, "magnetic_order": "none"}, "notes_on_the_results": {"notes": ["The bands are r²SCAN's, corrected by a fit to HSE06's own levels at 87 k-points. Near the edges the fit misses a point that is left out of it by about 16 meV, on average.", "The bands have an overlap of 1.10 eV, against an overlap of 1.31 eV in r²SCAN with spin–orbit coupling. A narrow gap or an overlap can change much with the method, and these results with it.", "Within 0.3 eV of their top, the valence bands have maxima at M (3 valleys) and at M (3 valleys, 0.05 eV lower). Valleys with a barrier of under 15 meV between them count as one.", "BoltzTraP2 interpolated the bands from 612 k-points that symmetry leaves distinct, and misses further points in and around the overlap by about 1 meV.", "If the real crystal has a gap, even HSE06 may leave it too narrow or closed, since the structure was relaxed without one, which can move the bonds that set it.", "The undoped crystal's own electrons and holes change the coefficient by 10 μV/K or more up to 10²¹ per cm³ at 300 K, up to 10²¹ at 600 K and up to 10²¹ at 900 K, and the second set's often at heavier doping and lower temperature too. Those values hang on the overlap, and on giving electrons and holes the same relaxation time.", "The undoped values hang on the overlap, and the coefficient above all on the assumption that electrons and holes have the same relaxation time.", "The highest power factor is sought among the dopings of 10¹⁷ to 10²¹ per cm³ that give the coefficient the carriers' own sign, and leave the Fermi level within 0.5 eV of the overlap. At 300, 600 and 900 K it is still rising at one of those limits. At 300, 600 and 900 K its coefficient is under 100 μV/K in size, so the carriers' own conduction of heat would leave a poor thermoelectric."]}, "run_times": {"this_property": ["r²SCAN+SOC single point with band energies, 7 runs (2 atoms, 1,458 k-points): from 5 s (bands at 35 k-points) to 17 s (bands at 55 k-points) on 4 vCPUs, summing to 75 s.", "Gaussian-process model of a hybrid's correction to the bands, 4 runs: 2 to 3 s each on 4 vCPUs (AMD EPYC), summing to 11 s.", "HSE06+SOC single point with band energies, 3 runs (2 atoms, 256 k-points, light settings): from 2.1 min to 2.5 min (both of those: bands at 20 k-points) on 16 vCPUs (AMD EPYC 9R45), summing to 7.0 min.", "BoltzTraP2, band interpolation and Boltzmann transport (2 atoms, 5 bands, 612 irreducible k-points): 64 s on 4 vCPUs (AMD EPYC).", "BoltzTraP2, band interpolation and search for valleys (2 atoms, 5 bands, 612 irreducible k-points): 57 s on 4 vCPUs (AMD EPYC).", "Together these used 2.1 vCPU-hours."]}}